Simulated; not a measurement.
{"formula": "BaGeO3", "space_group": "P-1", "property": "spin–orbit splittings at the band edges", "method": {"name": "r²SCAN with spin–orbit coupling", "program": "dft", "known_error": "In our tests on 11 semiconductors with no atom heavier than tellurium, r²SCAN's split-off energies were typically 5% under the measured ones (in Carrier and Wei, arXiv:cond-mat/0403409), while its gaps are usually too narrow, and its spin splittings have had only one test against measurement (Sakano et al., arXiv:1205.3005)."}, "notes": ["The bands, and so the gap, were made self-consistent with spin–orbit coupling, with no atom moved.", "The crystal has an inversion, which with time reversal keeps every level twofold, so no band's spins are split.", "Coordinates of k are in the reciprocal axes of the conventional cell.", "The remaining notes are on the crystal's structure and ground state.", "The gap in r²SCAN is typically 20 to 30% too narrow, by our tests."], "caution": "The crystal's structure or ground state is in some doubt; see the notes after the results.", "structure": {"cell": {"a": 7.509, "b": 8.056, "c": 9.485, "alpha": 106.51, "beta": 93.73, "gamma": 95.13}, "sites": [["Ba", "2i", 0.0507, 0.2577, 0.4928], ["Ba", "2i", 0.2054, 0.9403, 0.1242], ["Ba", "2i", 0.3171, 0.4816, 0.2195], ["Ge", "2i", 0.2101, 0.5582, 0.8301], ["Ge", "2i", 0.2422, 0.1508, 0.8021], ["Ge", "2i", 0.4329, 0.8036, 0.6527], ["O", "2i", 0.0195, 0.55, 0.7151], ["O", "2i", 0.0485, 0.06, 0.6847], ["O", "2i", 0.1987, 0.1694, 0.9821], ["O", "2i", 0.2101, 0.6141, 0.0182], ["O", "2i", 0.2941, 0.7124, 0.4941], ["O", "2i", 0.311, 0.3559, 0.7675], ["O", "2i", 0.3388, 0.2157, 0.3487], ["O", "2i", 0.3807, 0.7112, 0.8004], ["O", "2i", 0.4297, 0.0336, 0.7457]], "relaxed_in": "r²SCAN", "starting_structure": "a calculated one from the Alexandria database"}, "values": {"r²SCAN_gap_without_the_coupling_eV": 4.08, "r²SCAN_gap_with_the_coupling_eV": 4.07, "valence_top_at": "near k = (0.46, −0.33, 0.21)", "conduction_bottom_at": "Γ", "valence_spin_splitting_meV": 0, "valence_spin_splitting_coefficient_α_eV_Å": 0, "conduction_spin_splitting_meV": 0, "conduction_spin_splitting_coefficient_α_eV_Å": 0}, "ground_state": {"method": "r²SCAN", "program": "dft", "energy_above_hull_meV_per_atom": 51, "magnetic_order": "none"}, "notes_on_the_results": {"notes": ["Without the coupling, neither edge is a threefold level that lies clear of the other bands, so no split-off energy is given.", "The remaining notes are on the crystal's structure and ground state.", "The crystal lies 51 meV per atom above another structure of this formula, one from OQMD in space group C2/c.", "Another structure of this formula, one from the Materials Project in space group P2_12_12_1, lies 37 meV per atom below the crystal."]}, "run_times": {"this_property": ["r²SCAN+SOC single point with band energies (30 atoms, 18 k-points, with a search for the band edges over many further k-points): 44 s on 16 vCPUs (AMD EPYC)."]}}